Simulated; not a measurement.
{"formula": "Ra2ZnReO6", "space_group": "Fm-3m", "property": "orbital make-up of the electronic states", "method": {"name": "r²SCAN, with Löwdin's projections of the states", "program": "our DFT code", "known_error": "In our tests on 61 crystals, our DFT code and VASP agreed within 0.05 eV on a centre and 1 point on a share nine times in ten, but another choice of orbitals often changes a share by 10 to 60% of itself, and typically moves a centre by 0.1 eV, or by 0.3 for an early metal's d and 0.7 for a metal's p."}, "notes": ["Our DFT code projects the states on free atoms' orbitals, made orthogonal by Löwdin's method, and our own script averages over energy, so counts and shares are approximate.", "A shell's centre is the mean energy of the middle 80% of its filled states, over all its element's atoms, and its marks are the means around their 10% and 90% points. Its count includes its share of the bonds, so a formally empty shell has one too.", "What a shell has below the lowest energy that is counted, as in the 2s bands of N, O and F, is left out, so its count can be short.", "In our tests against measurement (in arXiv:1505.05245 and arXiv:2007.11150), r²SCAN put the d states of Zn and Cd 1.6 to 3.2 eV too high.", "Energies are from the Fermi level, and states are counted down to −12 eV, or −17 for Zn 3d. A shell may have gaps between its marks, so its centre is a mean and needn't be a level. Weight in a distant band can pull a mark far out, and the centre too.", "Densities of states are of both spins, and are converged to about 5%, except beside narrow peaks and in dips. Those at the Fermi level are averaged over about 0.1 eV, so beside a steep edge they take in its tail.", "The rest of the states lies in shells that aren't named, such as most elements' outer s, or in no orbital, as between the atoms. Most metals' empty p shells aren't projected on, so their neighbours' counts and shares take in part of that weight.", "The empty d shell of Ra is projected on for the shares, and not for the counts.", "The d shell of Ra is wide enough to take in part of the neighbours' states, so its weight at the Fermi level can be too high.", "These states are calculated without spin–orbit coupling, which would split Re 5d.", "The remaining notes are on the crystal's structure and ground state.", "Nearly all the compounds of Ra from which the hull is built are copies of like elements' compounds, so a missing competing phase is likelier than usual.", "Without a U, r²SCAN can turn an insulating oxide or halide with moments into a metal.", "The magnetic orders were compared without spin–orbit coupling, which is strong on Re, and can change which is lowest.", "r²SCAN can give a metal moments that are too large, or that the real one lacks, and can choose the wrong order."], "caution": "The crystal's structure or ground state is in some doubt; see the notes after the results.", "values": {"filled_shells": {"Zn 3d": {"electrons_per_atom": 9.9, "centre_eV": -7.14, "lower_mark_eV": -8.0, "upper_mark_eV": -5.4}, "Re 5d": {"electrons_per_atom": 4.1, "centre_eV": -6.09, "lower_mark_eV": -8.5, "upper_mark_eV": -1.3}, "O 2p": {"electrons_per_atom": 5.1, "centre_eV": -4.48, "lower_mark_eV": -7.7, "upper_mark_eV": -2.9}}, "states_at_the_fermi_level_per_eV_per_atom": 0.39, "mean_states_per_eV_per_atom_in_ranges_from_the_fermi_level": {"−1.5 to 0 eV": 0.067, "−0.3 to 0 eV": 0.29, "0 to 0.3 eV": 0.55, "0 to 1.5 eV": 0.33}, "shares_at_the_fermi_level_percent": {"Re 5d": 54, "O 2p": 38, "Ra 6d": 4, "the rest": 4}, "states_at_the_fermi_level_per_eV_per_atom_of_its_element": {"Ra 6d": 0.086, "Zn 3d": 0.006, "Re 5d": 2.1, "O 2p": 0.25}}, "structure": {"cell": {"a": 8.221}, "sites": [["Ra", "8c", 0.25, 0.25, 0.25], ["Zn", "4a", 0, 0, 0], ["Re", "4b", 0.5, 0.5, 0.5], ["O", "24e", 0.2645, 0, 0]], "relaxed_in": "r²SCAN", "starting_structure": "a guess, made by putting other elements into another crystal's structure, with its cell estimated from like compounds, by learned potentials and a fit to DFT's volumes"}, "ground_state": {"method": "r²SCAN", "program": "our DFT code", "energy_above_hull_meV_per_atom": 23, "magnetic_order": "ferromagnetic"}, "notes_on_the_results": {"notes": ["Within 1.5 eV of the Fermi level the density of states, per eV and atom and averaged over about 0.1 eV, is highest (0.63) at +0.15 eV. It stays above half of that from −0.18 to +0.38 eV. Unaveraged, it is under 0.002, as in a gap or a very light band, from about −2.58 to −0.53 eV.", "The remaining notes are on the crystal's structure and ground state.", "The Re ions lie on a symmetry axis and, by a rough count from the net moment, may have their d level partly filled. Uniform strains that split it led to no clearly lower state, but no run started from a Jahn–Teller distortion that alternates from ion to ion. So r²SCAN could have missed a gap that needs such a distortion, or an order of the orbitals or charges."]}, "run_times": {"this_property": ["Our DFT code, r²SCAN single point with density of states, 2 runs (10 atoms, 8×8×8 k-mesh, 14×14×14 k-mesh for the density of states, spin-polarised): 13 to 37 s each on 16 vCPUs.", "Of these, the runs added for the analysis of the shells (methods run: r²SCAN) used 9.9 vCPU-minutes.", "Of these, the runs added for the analysis of the Fermi level (methods run: r²SCAN) used 3.5 vCPU-minutes.", "A calculation may also rest on runs that weren't added for it."]}}